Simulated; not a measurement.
{"formula": "C6H4CuN5", "space_group": "P-1", "property": "Seebeck coefficient against doping and temperature", "of": {"carriers": "holes"}, "method": {"name": "Boltzmann equation at a constant relaxation time, on HSE06's bands with spin–orbit coupling, as our own script fitted them to its levels and r²SCAN's", "program": "The DFT code and BoltzTraP2 26.3.1", "known_error": "In our only tests with gaps over 1 eV in r²SCAN, on three oxides and TiCoSb, whose gaps reach 2.2 eV, it fell short of all 14 measured coefficients, typically by a third."}, "notes": ["BoltzTraP2 interpolated the bands from 71 k-points that symmetry leaves distinct, and misses further points near the edges by about 2 meV.", "Each mass is that of one parabolic band with as many holes and the same conductivity or Seebeck coefficient.", "While one sign of carrier conducts, the coefficient depends on how the relaxation time changes with energy, and not on its length. The second set of values has scattering in proportion to the density of states, which in doped crystals missed measurements by more, nearly always falling short, and sometimes had the wrong sign.", "Doping only moves the Fermi level in the static crystal's bands, which is crude at 10²¹ per cm³. Phonon drag and polarons are left out, and whether the crystal can be so doped or so heated isn't calculated.", "The remaining notes are on the crystal's structure and ground state.", "The gap in r²SCAN+rVV10 is typically 20 to 30% too narrow, by our tests."], "caution": "Some of these results are doubtful; see the notes after them.", "structure": {"cell": {"a": 5.751, "b": 7.613, "c": 7.973, "alpha": 69.9, "beta": 76.37, "gamma": 84.86}, "sites": [["Cu", "2i", 0.2261, 0.3663, 0.1181], ["C", "2i", 0.0476, 0.0711, 0.6925], ["C", "2i", 0.1393, 0.6389, 0.5525], ["C", "2i", 0.1613, 0.9103, 0.806], ["C", "2i", 0.1756, 0.1623, 0.515], ["C", "2i", 0.1838, 0.8676, 0.2534], ["C", "2i", 0.2767, 0.7186, 0.3782], ["N", "2i", 0.0575, 0.7464, 0.9158], ["N", "2i", 0.0844, 0.302, 0.3933], ["N", "2i", 0.2382, 0.6358, 0.9742], ["N", "2i", 0.3962, 0.9031, 0.796], ["N", "2i", 0.4408, 0.7314, 0.9016], ["H", "2i", 0.2063, 0.5242, 0.6554], ["H", "2i", 0.2895, 0.9358, 0.1178], ["H", "2i", 0.3541, 0.1151, 0.4669], ["H", "2i", 0.4556, 0.6665, 0.3396]], "relaxed_in": "r²SCAN+rVV10", "starting_structure": "a measured one from the Crystallography Open Database"}, "values": {"net_doping_per_cm3": [1e+18, 1e+19, 1e+20, 1e+21], "seebeck_coefficient_microvolt_per_K": {"300 K": [719, 520, 322, 129], "600 K": [779, 581, 383, 186], "900 K": [800, 602, 403, 202]}, "seebeck_coefficient_with_scattering_by_density_of_states_microvolt_per_K": {"300 K": [705, 507, 309, 120], "600 K": [771, 573, 375, 180], "900 K": [798, 600, 401, 202]}, "seebeck_coefficient_by_axis_microvolt_per_K": {"best conducting": {"300 K": [728, 529, 332, 143], "600 K": [791, 593, 395, 197], "900 K": [808, 610, 411, 210]}, "second": {"300 K": [693, 494, 294, 77], "600 K": [722, 524, 324, 116], "900 K": [747, 548, 349, 145]}, "third": {"300 K": [728, 529, 332, 142], "600 K": [794, 596, 398, 202], "900 K": [821, 622, 424, 224]}}, "conductivity_over_relaxation_time_1e18_per_ohm_m_s": {"300 K": [0.0039, 0.039, 0.39, 3.3], "600 K": [0.0029, 0.029, 0.29, 2.7], "900 K": [0.0024, 0.024, 0.23, 2.2]}, "conductivity_over_relaxation_time_by_axis_1e18_per_ohm_m_s": {"best conducting": {"300 K": [0.0087, 0.087, 0.86, 7.7], "600 K": [0.0071, 0.071, 0.71, 6.8], "900 K": [0.006, 0.06, 0.6, 5.7]}, "second": {"300 K": [0.003, 0.029, 0.29, 2.1], "600 K": [0.0016, 0.015, 0.15, 1.2], "900 K": [0.00096, 0.0096, 0.094, 0.76]}, "third": {"300 K": [0.00012, 0.0012, 0.012, 0.11], "600 K": [9.8e-05, 0.00098, 0.0098, 0.093], "900 K": [8.6e-05, 0.00086, 0.0086, 0.082]}}, "fermi_level_below_the_valence_band_top_eV": {"300 K": [-0.17, -0.11, -0.05, 0.03], "600 K": [-0.38, -0.26, -0.14, -0.01], "900 K": [-0.61, -0.43, -0.25, -0.06]}, "conductivity_mass_in_electron_masses": {"300 K": [7.2, 7.2, 7.3, 8.6], "600 K": [9.6, 9.6, 9.7, 11], "900 K": [12, 12, 12, 13]}, "seebeck_mass_in_electron_masses": {"300 K": [5.7, 5.7, 5.6, 5.0], "600 K": [4.6, 4.6, 4.5, 4.2], "900 K": [3.6, 3.6, 3.6, 3.3]}, "highest_power_factor_over_relaxation_time_1e10_W_per_m_K2_s": {"300 K": 6.2, "600 K": 9.2, "900 K": 9.0}, "doping_at_that_power_factor_per_cm3": {"300 K": 5e+20, "600 K": 1e+21, "900 K": 1e+21}, "seebeck_coefficient_at_that_power_factor_microvolt_per_K": {"300 K": 182, "600 K": 186, "900 K": 202}, "gap_of_these_bands_eV": 3.04}, "ground_state": {"method": "r²SCAN+rVV10", "program": "dft", "energy_above_hull_meV_per_atom": 272, "magnetic_order": "none"}, "notes_on_the_results": {"notes": ["The holes are so heavy that they may hop rather than move in bands, which the calculation assumes.", "The bands are r²SCAN's, corrected by a fit to HSE06's own levels at 37 k-points. Near the edges the fit misses a point that is left out of it by about 5 meV, on average.", "The bands have a gap of 3.04 eV, against a gap of 1.89 eV in r²SCAN with spin–orbit coupling.", "Within 0.3 eV of their top, the valence bands have maxima at the zone-boundary point k = (0.5, 0, 0) (one valley) and at the zone-boundary point k = (0.5, 0, 0) (one valley, 0.12 eV lower). Here k is in the reciprocal axes of the conventional cell. Valleys with a barrier of under 15 meV between them count as one.", "The values without an axis are for grains of all orientations side by side. In so low a symmetry the axes are the conductivity's principal ones, which are found anew at each doping and temperature. It can conduct under 5% as well along the third as it does at best, so the coefficient there is of little use.", "The highest power factor is sought among the dopings of 10¹⁷ to 10²¹ per cm³ that give the coefficient the carriers' own sign, and leave the Fermi level within 0.5 eV of the gap. At 600 and 900 K it is still rising at one of those limits.", "The remaining notes are on the crystal's structure and ground state.", "Its volume ends 6% smaller than in the measured structure from which it began. The calculation leaves out thermal and zero-point expansion."]}, "run_times": {"this_property": ["r²SCAN single point, 2 runs (32 atoms): 7 s (36 k-points) and 13 s (140 k-points) on 16 vCPUs (AMD EPYC).", "r²SCAN single point with band energies, 3 runs (32 atoms, 36 k-points): from 9 s (bands at 30 k-points) to 22 s (bands at 146 k-points) on 16 vCPUs (AMD EPYC), summing to 42 s.", "r²SCAN+SOC single point with band energies, 4 runs (32 atoms, 36 k-points): from 24 s (bands at 4 k-points) to 58 s (bands at 40 k-points) on 16 vCPUs (Intel Xeon), summing to 2.8 min.", "Gaussian-process model of a hybrid's correction to the bands, 3 runs: 1 s each on 4 vCPUs (Intel Xeon), summing to 3 s.", "HSE06+SOC single point with band energies, 2 runs (32 atoms, 12 k-points, light settings): 3.0 min (bands at 12 k-points) and 3.4 min (bands at 18 k-points) on 16 vCPUs (Intel Xeon).", "BoltzTraP2, band interpolation and Boltzmann transport (32 atoms, 13 bands, 71 irreducible k-points): 4 s on 4 vCPUs (Intel Xeon).", "BoltzTraP2, band interpolation and search for valleys (32 atoms, 13 bands, 71 irreducible k-points): 2 s on 4 vCPUs (Intel Xeon).", "Together these used 2.7 vCPU-hours."]}}